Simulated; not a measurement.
{"formula": "Ba2EuPtO6", "space_group": "Fm-3m", "property": "magnetic ground state among collinear orders", "method": {"name": "r²SCAN", "program": "dft", "known_error": "On compounds whose moments are Eu's in our tests, it told rightly whether a magnet has a net moment or is an antiferromagnet in 40 of 65, gave a net moment to 25 of the 51 antiferromagnets, and gave moments to all 6 that have no magnetic order. Its competing phases and elements may have used any of our builds. Put on one zero, their energies agreed within 0.13 meV per atom in nine of ten, but about one magnetic run in fifty ended in another state."}, "notes": ["The moments are spins alone, and a site's is that within a sphere whose radius is about 0.4 of its atom's shortest bond.", "The values with spin–orbit coupling rest on a further run, with no atom moved and the spins started along c. All the others leave it out.", "The polarisation is averaged over about 0.1 eV.", "Eu's filled 4f levels lie too high, and can add states of one spin at the Fermi level, so the polarisation may be far too large.", "r²SCAN puts Eu's filled 4f levels too high, which narrows the gap of a compound of divalent Eu or closes it, and its volume can be 5% too small. It also binds trivalent Eu too weakly, by about 0.6 eV for each Eu atom beyond its usual error, in our test against measurement.", "Without a U, r²SCAN can turn an insulating oxide or halide with moments into a metal.", "The magnetic orders were compared without spin–orbit coupling, which is strong on Pt, and can change which is lowest.", "r²SCAN can give a metal moments that are too large, or that the real one lacks, and can choose the wrong order."], "caution": "Some of these results are doubtful; see the notes after them.", "values": {"magnetic_order": "ferrimagnetic", "kind_of_order_is_decided_in_this_method": true, "net_moment_μB_per_formula_unit": 5.0, "magnetisation_T": 0.39, "site_moments_μB": {"Eu": 5.89, "Pt": -0.34, "O": -0.11}, "spin_polarisation_at_fermi_level_percent": 100, "whole_band_gap_of_the_insulating_spin_eV": 3.11, "with_spin_orbit": {"sizes_of_spin_moments_μB": {"Eu": 5.85, "Pt": 0.26}, "net_spin_moment_μB_per_formula_unit": 5.21}, "without_it_on_the_same_k_points": {"sizes_of_spin_moments_μB": {"Eu": 5.89, "Pt": 0.34}, "net_spin_moment_μB_per_formula_unit": 5.0}, "list_of_orders": [{"order": "the ground state's order (spins opposed in none of the Pt–Pt pairs at 5.96 Å and all of the Eu–Pt pairs at 4.22 Å)", "energy_meV_per_magnetic_atom": 0}, {"order": "spins opposed in 2/3 of the Pt–Pt pairs at 5.96 Å and 2/3 of the Eu–Pt pairs at 4.22 Å (0.2 μB on Pt)", "energy_meV_per_magnetic_atom": 58}]}, "structure": {"cell": {"a": 8.434}, "sites": [["Ba", "8c", 0.25, 0.25, 0.25], ["Eu", "4a", 0, 0, 0], ["Pt", "4b", 0.5, 0.5, 0.5], ["O", "24e", 0.2656, 0, 0]], "relaxed_in": "r²SCAN", "starting_structure": "a calculated one from the Alexandria database"}, "ground_state": {"method": "r²SCAN", "program": "dft", "energy_above_hull_meV_per_atom": 0}, "notes_on_the_results": {"notes": ["By their coarse meshes of k-points, the list's energies can be several meV off.", "Its Eu has a moment of about 6 μB, which marks it as trivalent, or nearly so. The real trivalent ion has no moment in its ground state, since its orbital moment, which is left out here, cancels its spin. r²SCAN also puts its one empty majority-spin 4f level at or just above the Fermi level, which closes any real gap or makes it far too narrow.", "This is the lowest state found from 18 collinear starts. The list's distances and energies, per Eu, are from rougher runs with fewer k-points, on one structure close to the final one. Some spins of a parallel start turned over by themselves, so there is no relaxed parallel state to compare with.", "The state that parallel spins led to gains 124 meV per Eu on leaving the crystal's symmetry, under which the electrons share a degenerate level's orbitals equally. That comes from filling some of those orbitals rather than others, together with the distortion, and mostly from the filling if the atoms hardly move.", "A distortion to a lower symmetry shifts atoms by up to 0.01 Å, which is averaged out in the structure that is given.", "It is a half-metal, with its gap in the minority spin.", "Spin–orbit coupling takes the ground state's density of states at the Fermi level from 0.65 to 0.48 per eV per atom. So large a change may come from a sharp peak, and is then unreliable."]}}